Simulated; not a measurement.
{"formula": "CaPtGaAl2", "space_group": "I4mm", "property": "optical response and colour of a metal", "method": {"name": "r²SCAN", "program": "dft", "known_error": "In our tests on 21 metals, its reflectance near 633 nm missed the measured one by 4 percentage points in the median, but by 19 to 28 in copper, TiN and AuAl₂, and in an earlier test by 38 in VN."}, "notes": ["The spectrum is that of independent particles, without local fields or spin–orbit coupling. The free electrons' damping isn't calculated, but taken as 0.1 eV. The transitions between bands are smeared by 0.1 eV, and their lifetimes, which would smooth peaks and dips, are left out.", "A reflectance is a flat surface's at normal incidence, and the colour is that of its mirror reflection in daylight. They and ε are means over polarisations. The film is free-standing and has that mean ε, and the sunlight is AM1.5G. The sphere is far smaller than the wavelength, and a value for a range is a mean over photon energy.", "The lowest plasmon is taken as the first energy at which ε₁ rises through zero with an ε₂ under 2, or under 5 if that zero is sharp. The strongest peak of energy loss can lie far higher. Over 8 eV ε₁ often grazes zero, so the plasmon can be many eV wide, and another zero could have counted. Its energy hasn't been tested against measurement."], "values": {"unscreened_plasma_energy_of_free_electrons_eV": 5.84, "least_unscreened_plasma_energy_over_polarisations_eV": 5.72, "polarisation_of_plasmon_and_onset": "none, as they are those of the mean ε", "lowest_plasmon_eV": 14.04, "interband_onset_eV": null, "reflectance_percent": {"450 nm": 55, "550 nm": 63, "633 nm": 66, "650 nm": 65}, "permittivity_at_633_nm": {"ε1": -10, "ε2": 22}, "interband_ε2": {"0.5 eV": 22, "0.75 eV": 25, "1 eV": 25, "1.25 eV": 29, "1.5 eV": 24, "2 eV": 20, "3 eV": 11, "5 eV": 6.1}, "plasmonic_quality_−ε1/ε2_at_633_nm": 0.48, "colour_CIELAB": {"L*": 83, "a*": 1, "b*": 7, "C*": 7}, "sunlight_absorbed_by_an_opaque_piece_percent": 35, "daylight_through_a_10_nm_film_percent": 26, "width_of_hyperbolic_range_eV": 0.0, "absorption_of_a_small_sphere_in_water_um2_per_um3": {"400 to 700 nm": 19, "700 to 1350 nm": 5.2}, "mean_interband_ε2_from_800_to_2500_nm": 25}, "structure": {"cell": {"a": 4.185, "c": 10.963}, "sites": [["Ca", "2a", 0, 0, 0], ["Pt", "2a", 0, 0, 0.373], ["Ga", "2a", 0, 0, 0.6015], ["Al", "4b", 0, 0.5, 0.25]], "relaxed_in": "r²SCAN", "starting_structure": "a calculated one from the Open Quantum Materials Database"}, "ground_state": {"method": "r²SCAN", "program": "dft", "energy_above_hull_meV_per_atom": 38, "magnetic_order": "none"}, "notes_on_the_results": {"notes": ["The free electrons' plasma energy is 5.84 eV (5.7 across c and 6.1 along c). With the transitions between bands, the lowest plasmon lies at 14.04 eV, where the mean ε₁ rises through zero and ε₂, with the free electrons' part, is 0.68.", "Up to 8 eV, the mean ε₂ of the transitions between bands has a local peak of 29 at 1.2 eV. It is already over 1 at 0.3 eV, the lowest energy that is looked at, so no onset is given. A clear window, in which it stays under 1 just above the plasmon, is looked for only where the plasmon lies under 5 eV.", "At 633 nm, by axis, ε is −7.2 + 24i across c and −16 + 17i along c. Depending on the polarisation, it reflects 63% across c and 73% along c, a contrast of 10 points.", "The absorption of a small sphere of it in water has no strong, clear peak between 0.5 and 5 eV, but rises to 85 μm² per μm³ by 5 eV. The sphere's plasmon needs ε₁ near −3.5 and a small ε₂."]}, "run_times": {"this_property": ["r²SCAN single point with independent-particle optics (5 atoms, 800 k-points, 400-point k-mesh for the optics, 64 bands, k·p interpolation between the k-points): 43 s on 4 vCPUs (AMD EPYC)."]}}